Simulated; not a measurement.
{"formula": "KCu2IBrCl", "space_group": "P2_1/m", "property": "orbital make-up of the electronic states", "method": {"name": "r²SCAN+rVV10, with Löwdin's projections of the states", "program": "our DFT code", "known_error": "In our tests on 61 crystals, our DFT code and VASP agreed within 0.05 eV on a centre and 1 point on a share nine times in ten, but another choice of orbitals often changes a share by 10 to 60% of itself, and typically moves a centre by 0.1 eV, or by 0.3 for an early metal's d and 0.7 for a metal's p."}, "notes": ["Our DFT code projects the states on free atoms' orbitals, made orthogonal by Löwdin's method, and our own script averages over energy, so counts and shares are approximate.", "A shell's centre is the mean energy of the middle 80% of its filled states, over all its element's atoms, and its marks are the means around their 10% and 90% points. Its count includes its share of the bonds, so a formally empty shell has one too.", "Energies are from the valence-band top, and states are counted down to −12 eV, or −17 for K 3p, I 5p, Br 4p and Cl 3p. A shell may have gaps between its marks, so its centre is a mean and needn't be a level. Weight in a distant band can pull a mark far out, and the centre too.", "The shares of the highest filled and the lowest empty state are means over any states that are degenerate with them. Those within 0.3 eV can differ, since a flatter band nearby can outweigh that state.", "These states are calculated without spin–orbit coupling, which would split Br 4p and I 5p.", "The remaining notes are on the crystal's structure and ground state.", "r²SCAN binds monovalent Cu in halides too weakly against divalent Cu and the metal, by 0.3 to 0.5 eV for each Cu atom in our tests against measurement. So it makes the real CuCl, CuBr and CuI unstable, and halides with less Cu too stable.", "r²SCAN+rVV10 puts Cu's and Ag's filled d levels too high, so such a compound's gap is typically 1 to 2 eV too narrow, and can close."], "caution": "Some of these results are doubtful; see the notes after them.", "structure": {"cell": {"a": 7.273, "b": 5.25, "c": 8.65, "beta": 110.85}, "sites": [["K", "2e", 0.149, 0.25, 0.369], ["Cu", "4f", 0.3907, 0.5012, 0.8495], ["I", "2e", 0.7297, 0.25, 0.9351], ["Br", "2e", 0.6086, 0.25, 0.3943], ["Cl", "2e", 0.1066, 0.25, 0.7175]], "relaxed_in": "r²SCAN+rVV10", "starting_structure": "a calculated one from the Open Quantum Materials Database"}, "values": {"filled_shells": {"K 3p": {"electrons_per_atom": 6.0, "centre_eV": -13.38, "lower_mark_eV": -13.5, "upper_mark_eV": -13.3}, "Cu 3d": {"electrons_per_atom": 9.8, "centre_eV": -1.26, "lower_mark_eV": -3.2, "upper_mark_eV": -0.3}, "I 5p": {"electrons_per_atom": 5.3, "centre_eV": -3.25, "lower_mark_eV": -5.1, "upper_mark_eV": -0.3}, "Br 4p": {"electrons_per_atom": 5.6, "centre_eV": -2.87, "lower_mark_eV": -4.4, "upper_mark_eV": -0.6}, "Cl 3p": {"electrons_per_atom": 5.7, "centre_eV": -3.53, "lower_mark_eV": -4.9, "upper_mark_eV": -1.1}}, "shares_within_0.3_eV_of_the_valence_band_top_percent": {"Cu 3d": 68, "I 5p": 15, "Br 4p": 9, "Cl 3p": 6, "the rest": 2}, "shares_within_0.3_eV_of_the_conduction_band_bottom_percent": {"I 5p": 16, "Cu 3d": 4, "Br 4p": 3, "Cl 3p": 2, "the rest": 75}, "shares_of_the_highest_filled_state_percent": {"Cu 3d": 55, "I 5p": 33, "Br 4p": 7, "Cl 3p": 3, "the rest": 2}, "shares_of_the_lowest_empty_state_percent": {"I 5p": 15, "Cu 3d": 4, "Br 4p": 2, "Cl 3p": 1, "the rest": 79}}, "ground_state": {"method": "r²SCAN+rVV10", "program": "our DFT code", "energy_above_hull_meV_per_atom": 8, "magnetic_order": "none"}, "notes_on_the_results": {"notes": ["The highest energy at which K 3p holds most of the states is −13.28 eV, with no empty range between that and the next filled states.", "The rest of the states lies in shells that aren't named, such as most elements' outer s, or in no orbital, as between the atoms. At the conduction-band bottom it is so large that the named shells are a poor description. Most metals' empty p shells aren't projected on, so their neighbours' counts and shares take in part of that weight."]}, "run_times": {"this_property": ["Our DFT code, r²SCAN+rVV10 single point with density of states (12 atoms, 60 k-points, 616-point k-mesh for the density of states): 70 s on 16 vCPUs (Intel Xeon)."]}}